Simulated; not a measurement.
{"material": "amorphous Al₆₅Hf₃₅ oxide", "family": "amorphous high-κ oxides", "design": {"base": "Hf", "second": "Al", "second_percent": 65, "third": null, "third_percent": 0, "fourth": null, "fourth_percent": 0, "nitrogen": 0}, "nominal_atomic_percent": {"Al": 24.3, "Hf": 13.08, "O": 62.62}, "method": "One cell of this glass, which learned potentials quenched from the melt and DFT then relaxed. One cell's values scatter about the glass's. Springs kept the hot anions from pairing. So fast a quench leaves more disorder than a real glass has, and the composition may really crystallise or unmix. VASP then calculated the cells in r²SCAN+rVV10 at one k-point, without spin. A cell counts as relaxed if no force is over 0.15 eV/Å. A learned potential proposes how the ions follow a strain or a field, and directions in which it slides are pinned. That can leave one cell's modulus a fifth too high. The moduli are Voigt's averages, an upper bound. Neighbours are counted within 1.32 times the cation's usual distance to its three nearest anions, and their means are over the cations. The mean bond length averages each kind of bond's median. The formation energy is from the elements' crystals and molecules, whose runs had their own cutoff and k-meshes, with no correction. The electrons' responses are plain r²SCAN's. The spectrum is of independent electrons on a finer mesh, with the empty bands raised by HSE06's shift. Tauc's line is fitted where α is 30,000 to 200,000 per cm, and no gap is given where it ends well below the cells' lowest transitions. The index is at 633 nm, from ε∞ in a finite field, with that spectrum's dispersion.", "check_against_measurements": {"summary": "Against measurements on dense films and bulk glasses of oxides and oxynitrides, this method's mean error, and its root-mean-square error in a change, were: density 1% low and 5% (45 cases); Young's modulus 18% low and 21% (29 cases); index 1% high and 3% (34 cases); dielectric constant κ 3% low and 37% (76 cases); Tauc gap 13% low and 23% (31 cases, and 1 with no value). Over amorphous materials of all sorts, they were 1% high and 2% for 50 bond lengths, and 1% high and 13% for 53 coordination numbers. No formation energy or thermal conductivity was compared.", "properties": {"density": {"bar": "met", "least_change_taken_as_resolved": "12%"}, "Young's modulus": {"bar": "missed, with an error in a change of 21% (23% among films), against a bar of 11% and 64% for predicting no change", "least_change_taken_as_resolved": "26%"}, "refractive index": {"bar": "missed, with an error in a change of 4.1% among films, against a bar of 3.5% and 19% for predicting no change", "least_change_taken_as_resolved": "7%"}, "dielectric constant κ": {"bar": "missed, with an error in a change of 37% (45% among films), against a bar of 15% and 90% for predicting no change", "least_change_taken_as_resolved": "57%"}, "Tauc gap": {"bar": "missed, with an error in a change of 23%, against a bar of 9% and 39% for predicting no change", "least_change_taken_as_resolved": "26%"}, "mean bond length": {"bar": "missed, with an error in a change of 2.7% among films, against a bar of 2% and 22% for predicting no change", "least_change_taken_as_resolved": "4%"}, "mean coordination number": {"bar": "missed, with an error in a change of 13% (15% among films), against a bar of 10% and 69% for predicting no change", "least_change_taken_as_resolved": "17%"}}}, "atoms_in_the_cell": {"Al": 24, "Hf": 13, "O": 62}, "density_g_per_cm3": 5.763, "youngs_modulus_gpa": 129.309, "mean_coordination": 5.108, "mean_bond_length_angstrom": 1.922, "formation_energy_ev_per_atom": -3.393, "static_dielectric_constant": 11.741, "refractive_index": 1.838, "tauc_gap_ev": 5.683, "bulk_modulus_gpa": 129.519, "shear_modulus_gpa": 48.481, "electronic_dielectric_constant": 3.306, "hse06_gap_between_levels_at_gamma_ev": 5.61, "failures": [], "structure_from_the_learned_potential": {"cubic_cell_side_angstrom": 10.49, "positions_angstrom": {"Al": [[5.474, 9.536, 1.963], [3.733, 2.497, 9.042], [7.6, 8.145, 6.029], [8.744, 6.327, 8.268], [5.281, 6.274, 5.593], [1.486, 1.083, 0.283], [0.31, 3.847, 9.077], [2.184, 7.54, 4.706], [9.531, 1.079, 9.344], [8.877, 8.938, 8.98], [7.298, 5.912, 3.689], [8.622, 3.374, 7.084], [4.086, 5.763, 2.73], [3.463, 2.639, 2.646], [0.475, 3.118, 1.484], [0.851, 2.46, 6.286], [5.905, 2.018, 0.648], [9.095, 3.163, 4.166], [9.754, 8.062, 3.203], [10.207, 6.223, 0.32], [9.692, 5.973, 5.225], [0.825, 7.137, 7.568], [3.471, 1.638, 5.849], [1.526, 4.47, 4.014]], "Hf": [[4.153, 9.751, 9.947], [6.418, 6.77, 0.149], [3.001, 4.702, 6.907], [9.173, 0.086, 4.749], [8.434, 0.595, 1.602], [6.004, 4.283, 8.433], [7.9, 4.283, 1.394], [2.095, 10.481, 3.195], [6.671, 0.662, 7.441], [3.341, 6.114, 9.89], [5.054, 9.486, 5.096], [1.494, 9.871, 7.622], [1.791, 7.962, 1.502]], "O": [[0.183, 3.532, 3.268], [7.297, 6.456, 5.406], [9.892, 6.441, 6.878], [4.866, 2.835, 1.718], [2.926, 7.064, 2.967], [8.622, 0.152, 8.049], [1.577, 6.134, 0.491], [3.791, 9.937, 1.767], [8.524, 1.597, 3.495], [3.195, 1.131, 10.023], [9.625, 1.983, 5.953], [3.692, 4.275, 9.03], [9.069, 6.479, 3.644], [6.364, 0.441, 1.368], [5.084, 4.893, 6.713], [0.743, 0.628, 9.128], [10.221, 5.536, 9.153], [7.982, 7.958, 7.752], [3.387, 6.275, 5.53], [7.22, 10.011, 5.823], [8.481, 7.127, 9.964], [3.467, 1.494, 4.044], [1.35, 10.002, 1.268], [7.006, 2.63, 7.233], [3.715, 2.671, 7.262], [2.969, 4.338, 2.986], [1.307, 3.165, 10.358], [9.414, 2.772, 8.669], [3.245, 9.558, 8.182], [7.846, 4.892, 7.817], [10.098, 1.634, 0.829], [3.163, 9.247, 4.568], [1.867, 1.01, 6.454], [5.448, 5.819, 3.847], [7.211, 6.177, 1.898], [2.226, 6.195, 8.086], [5.575, 7.964, 6.16], [2.084, 3.439, 5.346], [1.139, 3.667, 7.554], [9.247, 4.27, 5.572], [0.955, 5.976, 4.702], [6.859, 4.738, 10.251], [1.956, 1.923, 1.957], [9.185, 8.572, 5.127], [9.816, 4.573, 1.044], [10.269, 7.541, 1.5], [0.524, 0.522, 4.243], [5.282, 6.335, 9.022], [4.56, 5.94, 1.044], [7.624, 2.414, 0.814], [5.486, 2.458, 9.449], [5.759, 10.281, 8.904], [8.918, 9.62, 2.865], [6.025, 9.039, 3.482], [1.027, 8.512, 3.474], [0.143, 8.47, 8.592], [1.474, 8.241, 6.335], [3.045, 8.089, 10.324], [7.775, 4.142, 3.405], [8.842, 10.116, 10.368], [4.939, 0.687, 6.184], [5.675, 8.569, 0.505]]}}, "structure_relaxed_by_dft": {"cubic_cell_side_angstrom": 10.449, "positions_angstrom": {"Al": [[5.453, 9.475, 1.978], [3.714, 2.476, 9.008], [7.563, 8.111, 6.013], [8.713, 6.305, 8.234], [5.261, 6.25, 5.573], [1.48, 1.083, 0.286], [0.315, 3.843, 9.043], [2.181, 7.519, 4.688], [9.492, 1.089, 9.323], [8.841, 8.914, 8.945], [7.26, 5.888, 3.665], [8.591, 3.367, 7.052], [4.069, 5.742, 2.708], [3.469, 2.633, 2.63], [0.482, 3.121, 1.473], [0.843, 2.444, 6.244], [5.889, 1.989, 0.63], [9.051, 3.152, 4.147], [9.711, 8.032, 3.196], [10.15, 6.206, 0.317], [9.649, 5.962, 5.197], [0.818, 7.106, 7.548], [3.468, 1.626, 5.826], [1.517, 4.462, 3.987]], "Hf": [[4.141, 9.707, 9.923], [6.391, 6.74, 0.125], [2.986, 4.682, 6.867], [9.127, 0.086, 4.742], [8.402, 0.591, 1.601], [5.976, 4.242, 8.382], [7.844, 4.253, 1.381], [2.09, 10.442, 3.186], [6.646, 0.663, 7.431], [3.327, 6.085, 9.844], [5.046, 9.45, 5.087], [1.479, 9.835, 7.582], [1.775, 7.932, 1.491]], "O": [[0.174, 3.525, 3.244], [7.261, 6.43, 5.383], [9.845, 6.431, 6.842], [4.877, 2.837, 1.704], [2.922, 7.046, 2.951], [8.607, 0.155, 8.008], [1.563, 6.101, 0.493], [3.772, 9.891, 1.784], [8.476, 1.592, 3.482], [3.195, 1.126, 10.012], [9.574, 1.969, 5.938], [3.688, 4.248, 9.0], [9.026, 6.447, 3.618], [6.333, 0.428, 1.387], [5.065, 4.867, 6.674], [0.746, 0.633, 9.094], [10.198, 5.529, 9.101], [7.939, 7.93, 7.737], [3.372, 6.257, 5.502], [7.197, 9.973, 5.804], [8.457, 7.077, 9.939], [3.478, 1.493, 4.029], [1.338, 9.971, 1.259], [6.978, 2.624, 7.193], [3.7, 2.66, 7.232], [2.956, 4.326, 2.961], [1.322, 3.157, 10.312], [9.375, 2.773, 8.644], [3.229, 9.532, 8.156], [7.815, 4.877, 7.785], [10.062, 1.635, 0.827], [3.158, 9.213, 4.568], [1.866, 1.004, 6.419], [5.422, 5.787, 3.829], [7.177, 6.151, 1.88], [2.219, 6.169, 8.048], [5.552, 7.935, 6.161], [2.072, 3.425, 5.309], [1.131, 3.651, 7.515], [9.214, 4.259, 5.547], [0.948, 5.965, 4.674], [6.798, 4.703, 10.203], [1.959, 1.921, 1.954], [9.157, 8.526, 5.113], [9.759, 4.546, 1.016], [10.215, 7.518, 1.497], [0.52, 0.54, 4.236], [5.246, 6.33, 8.964], [4.548, 5.909, 1.029], [7.606, 2.386, 0.766], [5.472, 2.412, 9.389], [5.765, 10.221, 8.898], [8.869, 9.577, 2.865], [6.022, 8.952, 3.482], [1.025, 8.489, 3.463], [0.142, 8.439, 8.569], [1.465, 8.208, 6.31], [3.027, 8.055, 10.284], [7.724, 4.115, 3.392], [8.803, 10.073, 10.331], [4.93, 0.685, 6.181], [5.643, 8.526, 0.516]]}}, "run_times": ["melt and quench on the learned potential PET-MAD-S 1.6, 6 runs (99 atoms): 6,459 to 6,876 s each on 4 vCPUs (AMD EPYC).", "r²SCAN+rVV10 relaxation in VASP, 6 runs (99 atoms): 202 to 462 s each on 16 vCPUs (AMD EPYC, Intel Xeon).", "r²SCAN response to a field in VASP, 4 runs (99 atoms): 540 to 1,547 s each on 16 vCPUs (AMD EPYC, Intel Xeon).", "r²SCAN+rVV10 force constants in VASP, 4 runs (99 atoms): 486 to 800 s each on 16 vCPUs (AMD EPYC, Intel Xeon).", "r²SCAN+rVV10 elastic constants in VASP, 6 runs (99 atoms): 595 to 1,334 s each on 16 vCPUs (AMD EPYC, Intel Xeon).", "HSE06 levels in VASP, 4 runs (99 atoms): 114 to 201 s each on 16 vCPUs (AMD EPYC).", "r²SCAN optical spectrum in VASP, 4 runs (99 atoms): 350 to 662 s each on 16 vCPUs (AMD EPYC, Intel Xeon)."]}